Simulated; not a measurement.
{"formula": "Sc2Se3", "space_group": "C2/m", "property": "electronic permittivity and Born charges", "method": {"name": "HSE06 perturbation theory, with the ions held, on the structure from r²SCAN", "program": "dft", "known_error": "In our tests of HSE06 on 19 crystals without moments, the electronic permittivity was typically 2% from the measured one, and at worst 35% too low."}, "notes": ["Those differ slightly, which adds to the error of any difference between the runs, and can by itself fail a check.", "The indices and the reflectance, at normal incidence, hold well below the gap and above the vibrations, and the polarisability is by Clausius and Mossotti's relation. A single permittivity is a mean over directions, and the single index and the reflectance follow from the mean electronic permittivity. The principal indices are listed lowest first, and the birefringence is their spread.", "Tensors have x along a and y in the plane of a and b, and a Born tensor is that of the atom at its site's listed position, with a row for each direction of the field. An element's sites are numbered in the structure's order.", "The structure's stability wasn't tested in HSE06."], "caution": "Some of these results are doubtful; see the notes after them.", "values": {"electronic_permittivity": 7.62, "refractive_index": 2.76, "principal_refractive_indices": [2.697, 2.788, 2.798], "birefringence": 0.1, "reflectance_below_the_gap": 0.219, "electronic_polarisability_Å3_per_formula_unit": 19.9, "electronic_permittivity_tensor": [[7.82, 0, 0.03], [0, 7.77, 0], [0.03, 0, 7.28]], "born_charges_e": [{"site": "Sc1", "mean": 3.58, "tensor": [[5.16, 0, 0], [0, 3.1, 0], [-0.19, 0, 2.47]]}, {"site": "Sc2", "mean": 4.55, "tensor": [[3.62, 0, 0.04], [0, 3.53, 0], [0.04, 0, 6.51]]}, {"site": "Sc3", "mean": 3.56, "tensor": [[3.62, 0, -0.02], [0, 4.62, 0], [0.15, 0, 2.44]]}, {"site": "Se1", "mean": -2.47, "tensor": [[-2.94, 0, 1.04], [0, -2.22, 0], [0.95, 0, -2.24]]}, {"site": "Se2", "mean": -2.58, "tensor": [[-2.53, 0.36, -0.52], [0.31, -2.86, 0.88], [-0.51, 0.84, -2.34]]}]}, "structure": {"cell": {"a": 6.67, "b": 11.542, "c": 6.666, "beta": 109.55}, "sites": [["Sc", "2a", 0, 0, 0], ["Sc", "2d", 0, 0.5, 0.5], ["Sc", "4g", 0, 0.3339, 0], ["Se", "4i", 0.2565, 0, 0.7514], ["Se", "8j", 0.2487, 0.3362, 0.7553]], "relaxed_in": "r²SCAN", "starting_structure": "a calculated one from the Alexandria database"}, "ground_state": {"method": "r²SCAN", "program": "dft", "energy_above_hull_meV_per_atom": 0, "magnetic_order": "none"}, "notes_on_the_results": {"notes": ["The field's k-mesh was a little too coarse. So HSE06's response is corrected by two thirds of the change that r²SCAN shows from that mesh to a converged one, since HSE06's electronic permittivity changed by about that share in our tests. Uncorrected, the mean electronic permittivity is 7.55.", "Where the gap without exact exchange is narrow or closed, as it is here, HSE06's electronic permittivity can be far off.", "The remaining notes are on the crystal's structure and ground state.", "At its size, the gap in r²SCAN is typically 20 to 40% too narrow, by our tests, and can be under half the real one."]}, "run_times": {"this_property": ["HSE06 single point (10 atoms, 3×3×3 k-mesh): 21 s on 16 vCPUs (AMD EPYC).", "HSE06 DFPT permittivity and Born charges with their ground state (10 atoms, 3×3×3 k-mesh): 15 min on 16 vCPUs (AMD EPYC).", "HSE06 DFPT permittivity and Born charges with their ground state (10 atoms, 84 k-points): 34 min on 32 vCPUs (AMD EPYC).", "r²SCAN DFPT permittivity and Born charges with their ground state, 2 runs (10 atoms): 61 s (3×3×3 k-mesh) and 5.1 min (84 k-points) on 16 vCPUs.", "r²SCAN DFPT permittivity and Born charges with their ground state (10 atoms, 4×4×4 k-mesh, 6×6×6 k-mesh for the density and further k-points of its own for the field's response): 83 s on 16 vCPUs (AMD EPYC).", "Together these used 24 vCPU-hours."]}}